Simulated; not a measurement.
{"material": "amorphous SiO₂/largely crystalline HfO₂ with an oxide layer of 50% Tb and 50% W", "family": "dipole layers between amorphous silica and largely crystalline hafnia", "design": {"dopant": "W", "codopant": "Tb", "share": 50}, "added_cations_1e14_per_cm2": {"Tb": 3.63, "W": 3.63}, "method": "Learned potentials made this structure. NEP89 quenched the two films, and PET-MAD relaxed them, and then, with every mass set to 25 u, melted the middle of the stack at 5000 K, held it at 3200 K for 4.5 ps, cooled it to 1400 K in 9 ps and then to 100 K, and relaxed it. r²SCAN in our DFT code at 500 eV (PAW, Γ point, dipole correction) then relaxed it for up to 12 steps, towards 0.12 eV/Å. Atoms tagged 0 stayed where the potentials put them, and those tagged 2 moved as one body. The undoped stacks' and crystalline oxides' values were calculated beforehand in our DFT code, with the same PAW files. A threshold shift is the vacuum step of a blank, which is the same stack with a layer of HfO₂, less this stack's. The learned potential is poor for open 4f shells, so it melted Y in place of Tb, and only the DFT relaxation tells the two apart. There Tb is trivalent, with its 4f electrons held in the core, so their levels are left out of the gap.", "check_against_measurements": "This method missed its check: for six elements, differences between mean shifts were 0.32 V off, where 0.25 was allowed and predicting no change gives 0.44. That supports a large change's direction, and not its size. The other quantities are unchecked. No measured shift was compared for Tb. No measured shift was compared for W.", "limits": "There is no silicon channel, gate metal or fixed charge, and the layer was put at the interface by hand. The potentials have no explicit long-range electrostatics. PET-MAD's energies favour large dipoles more than r²SCAN's do, so it probably exaggerates differences between layers. The slab's free faces can set its gap. The melt's height is fixed by an assumed volume for each oxide, which the added thickness mostly repeats.", "note": "This is one small glass. Its step scatters from glass to glass by 0.6 to 1.2 V, depending on the layer, so only the mean of many is a prediction. A state's shares are as our DFT code divides it among the atoms, and another division would give other shares.", "caution": "Some of these results are doubtful; see the notes after them.", "zero_of_the_shifts": "The blank only adds HfO₂ to HfO₂, which should shift nothing, yet its vacuum step lies 0.26 ± 0.05 V from that of the stack with no layer, for an unknown cause. So the zero of these shifts is unsure by about that much, and those from the blank were mostly more negative than the measured ones. This layer's mean shift is negative from the blank and positive from the stack with no layer, so the calculation doesn't show which way it moves a threshold.", "threshold_shift_of_all_cells_V": {"mean": -0.208, "standard_error": 0.063, "cells": 125, "mean_from_the_stack_with_no_layer": 0.048}, "r2SCAN": {"vacuum_step_hafnia_less_silica_eV": -0.902, "slab_gap_eV": 3.403, "highest_filled_state_shares": {"Si": 0.0, "O": 0.94, "Hf": 0.06, "W": 0.0, "Tb": 0.0}, "lowest_empty_state_shares": {"Si": 0.0, "O": 0.4, "Hf": 0.04, "W": 0.54, "Tb": 0.02}, "threshold_shift_V": -0.964, "largest_force_left_eV_per_angstrom": 0.102, "dopants": {"Tb": {"effective_coordination_number": 5.18, "oxygen_bond_angstrom": 2.255, "share_of_its_oxygens_on_Si": 0.17, "share_of_its_oxygens_on_Hf": 0.44}, "W": {"effective_coordination_number": 4.44, "oxygen_bond_angstrom": 1.825, "share_of_its_oxygens_on_Si": 0.11, "share_of_its_oxygens_on_Hf": 0.44}}, "Si_O_Si_bridges": 45, "oxygens_on_one_Si": 6, "O_O_bonds": 0}, "structure_from_the_learned_potentials": {"cell_angstrom": [10.5, 10.5, 30.0], "elements": "Si O O O O Si O Si O O O O O O O O Si O O O O Si Si O Si Si Si Si O O O O O O O O O Si O O O Si Si O O O Si O Si Si Si Si O O Si O O O O O O O Si Si O O Si Si O Si O O O O O O O Hf O O O O O O Hf Hf Hf Hf Hf Hf Hf O O Hf Hf Hf Hf Hf Hf Hf Hf Hf Hf O O O O O Hf O O O Hf O O Hf O O O O O O O O O O O O O Hf O O Hf O O O O O Hf O O O O O O O W O O O O O Tb O O W Tb O O O O O O O Tb O W Tb W O", "tags": "00000110011001011111111110001000100000011011111001110100100101001111111022111212111212111222212111111221221221112122111222122212221122221112211211111111111111111111111111", "positions_angstrom": [[9.438, 1.567, 7.345], [3.667, 6.087, 7.504], [10.252, 8.343, 5.724], [7.912, 2.169, 7.497], [0.241, 3.894, 8.626], [0.438, 8.205, 12.092], [4.895, 4.577, 13.548], [0.986, 3.529, 7.252], [6.335, 0.138, 7.259], [5.997, 6.183, 11.857], [5.385, 0.964, 11.511], [3.45, 8.221, 9.027], [4.907, 9.695, 5.367], [1.265, 2.094, 10.783], [9.073, 8.654, 8.223], [1.62, 4.09, 12.538], [1.82, 5.512, 11.764], [7.612, 10.181, 11.795], [1.147, 5.496, 10.312], [1.033, 9.035, 18.629], [3.388, 10.43, 14.011], [6.26, 7.317, 10.657], [9.092, 10.203, 12.404], [7.529, 9.791, 15.782], [10.25, 5.013, 9.644], [6.342, 1.71, 7.614], [2.511, 9.424, 8.437], [1.383, 8.343, 5.928], [1.46, 9.389, 12.601], [2.467, 2.821, 7.375], [5.47, 8.047, 7.308], [5.261, 2.635, 6.798], [7.522, 2.549, 11.261], [9.355, 0.16, 6.564], [1.267, 4.969, 6.578], [10.402, 2.577, 6.489], [9.43, 6.233, 8.964], [3.481, 10.419, 5.779], [10.253, 1.352, 8.739], [1.728, 10.294, 9.556], [5.492, 6.587, 9.432], [2.72, 5.62, 6.258], [4.825, 4.955, 11.976], [9.217, 4.451, 10.728], [5.953, 1.953, 9.178], [7.824, 7.608, 10.391], [0.956, 2.613, 12.299], [7.583, 8.795, 5.979], [6.082, 9.27, 6.444], [6.012, 2.285, 10.751], [6.025, 10.023, 11.928], [9.216, 7.713, 9.534], [2.229, 6.995, 5.494], [10.491, 8.088, 10.499], [9.071, 9.065, 6.635], [2.196, 9.582, 5.209], [9.222, 0.545, 13.757], [1.453, 8.596, 7.534], [3.56, 4.339, 5.591], [10.03, 0.211, 11.149], [3.37, 10.364, 7.419], [3.428, 5.692, 11.614], [4.518, 7.212, 8.316], [3.714, 2.834, 6.278], [9.874, 2.752, 12.533], [7.98, 4.444, 13.091], [1.762, 10.483, 13.804], [8.607, 3.564, 11.936], [1.552, 1.534, 13.334], [0.553, 0.828, 10.041], [5.132, 3.638, 11.078], [3.457, 1.497, 5.348], [0.34, 9.794, 22.765], [3.844, 2.02, 22.973], [8.562, 5.841, 17.861], [1.141, 2.285, 16.651], [8.47, 2.894, 16.673], [7.343, 0.548, 24.354], [5.554, 3.435, 21.174], [7.339, 9.794, 22.766], [6.7, 1.773, 14.61], [5.433, 8.679, 21.085], [1.426, 5.376, 16.834], [5.591, 6.955, 24.784], [9.254, 7.122, 19.367], [3.842, 0.546, 24.352], [9.44, 1.997, 18.542], [7.379, 4.266, 20.661], [3.66, 10.004, 20.771], [2.091, 8.385, 23.249], [9.092, 3.138, 23.269], [9.09, 4.512, 24.738], [2.093, 1.698, 24.789], [1.09, 0.145, 17.194], [5.592, 8.385, 23.249], [0.435, 10.177, 20.458], [7.346, 4.393, 17.51], [8.338, 1.172, 15.403], [2.31, 7.508, 19.209], [5.396, 7.297, 19.271], [3.862, 4.374, 20.572], [7.341, 5.804, 24.363], [3.841, 5.805, 24.363], [4.724, 0.948, 19.739], [9.091, 6.954, 24.784], [5.59, 9.759, 24.716], [3.111, 0.472, 17.488], [2.089, 4.512, 24.738], [5.592, 3.137, 23.27], [7.325, 7.646, 19.702], [3.809, 6.324, 20.343], [0.254, 3.663, 18.758], [0.341, 5.804, 24.362], [6.207, 7.487, 17.304], [3.839, 4.545, 22.784], [0.342, 0.548, 24.352], [9.057, 8.468, 17.736], [9.181, 3.234, 21.162], [3.281, 3.806, 16.117], [0.34, 4.546, 22.782], [5.591, 4.513, 24.738], [7.342, 4.546, 22.783], [2.123, 8.524, 21.022], [0.342, 2.023, 22.973], [9.094, 9.757, 24.717], [2.09, 6.954, 24.782], [2.054, 3.718, 21.153], [3.842, 7.268, 22.967], [0.34, 7.268, 22.965], [9.092, 8.384, 23.249], [8.903, 5.645, 20.667], [9.43, 8.612, 20.88], [2.093, 3.137, 23.269], [9.092, 1.697, 24.791], [7.341, 7.268, 22.966], [7.343, 2.022, 22.975], [2.08, 0.604, 21.064], [0.727, 6.298, 19.683], [0.216, 4.499, 20.634], [5.594, 1.697, 24.791], [2.092, 9.759, 24.717], [5.251, 7.315, 14.708], [6.44, 9.993, 18.368], [3.837, 9.793, 22.764], [9.556, 0.611, 17.058], [0.73, 1.083, 18.967], [4.402, 8.991, 14.753], [5.583, 8.756, 10.984], [3.669, 6.722, 17.88], [9.527, 8.649, 12.77], [4.922, 9.722, 16.254], [1.134, 6.789, 12.532], [7.431, 9.712, 20.444], [3.931, 8.921, 19.04], [3.071, 3.778, 18.763], [1.878, 3.757, 17.38], [6.829, 5.822, 14.131], [5.452, 1.907, 17.18], [9.057, 0.63, 20.04], [8.182, 7.142, 15.3], [6.119, 5.233, 19.253], [5.653, 9.539, 13.416], [6.049, 4.708, 15.965], [7.687, 3.088, 19.073], [3.68, 6.058, 15.918], [1.085, 10.201, 15.229], [4.891, 0.44, 17.991], [5.039, 2.884, 15.085], [7.703, 8.223, 16.613], [2.916, 8.056, 15.144]]}, "structure_after_r2SCAN": {"cell_angstrom": [10.5, 10.5, 30.0], "elements": "Si O O O O Si O Si O O O O O O O O Si O O O O Si Si O Si Si Si Si O O O O O O O O O Si O O O Si Si O O O Si O Si Si Si Si O O Si O O O O O O O Si Si O O Si Si O Si O O O O O O O Hf O O O O O O Hf Hf Hf Hf Hf Hf Hf O O Hf Hf Hf Hf Hf Hf Hf Hf Hf Hf O O O O O Hf O O O Hf O O Hf O O O O O O O O O O O O O Hf O O Hf O O O O O Hf O O O O O O O W O O O O O Tb O O W Tb O O O O O O O Tb O W Tb W O", "tags": "00000110011001011111111110001000100000011011111001110100100101001111111022111212111212111222212111111221221221112122111222122212221122221112211211111111111111111111111111", "positions_angstrom": [[9.438, 1.567, 7.345], [3.667, 6.087, 7.504], [10.252, 8.343, 5.724], [7.912, 2.169, 7.497], [0.241, 3.894, 8.626], [0.466, 8.187, 12.074], [4.916, 4.588, 13.551], [0.986, 3.529, 7.252], [6.335, 0.138, 7.259], [6.02, 6.19, 11.848], [5.424, 0.965, 11.517], [3.45, 8.221, 9.027], [4.907, 9.695, 5.367], [1.272, 2.09, 10.768], [9.073, 8.654, 8.223], [1.644, 4.078, 12.516], [1.848, 5.497, 11.742], [7.641, 10.163, 11.8], [1.175, 5.493, 10.29], [1.163, 8.969, 18.594], [3.42, 10.388, 13.992], [6.27, 7.32, 10.647], [9.13, 10.176, 12.383], [7.652, 9.774, 15.726], [10.266, 5.022, 9.639], [6.342, 1.71, 7.614], [2.511, 9.424, 8.437], [1.383, 8.343, 5.928], [1.486, 9.378, 12.563], [2.467, 2.821, 7.375], [5.47, 8.047, 7.308], [5.261, 2.635, 6.798], [7.572, 2.518, 11.192], [9.355, 0.16, 6.564], [1.267, 4.969, 6.578], [10.402, 2.577, 6.489], [9.43, 6.233, 8.964], [3.481, 10.419, 5.779], [10.253, 1.352, 8.739], [1.739, 10.296, 9.551], [5.498, 6.586, 9.425], [2.72, 5.62, 6.258], [4.859, 4.956, 11.978], [9.25, 4.456, 10.732], [5.938, 1.941, 9.17], [7.836, 7.606, 10.389], [0.981, 2.6, 12.289], [7.583, 8.795, 5.979], [6.082, 9.27, 6.444], [6.04, 2.276, 10.74], [6.055, 10.015, 11.922], [9.226, 7.713, 9.533], [2.229, 6.995, 5.494], [10.511, 8.074, 10.482], [9.071, 9.065, 6.635], [2.196, 9.582, 5.209], [9.338, 0.523, 13.715], [1.453, 8.596, 7.534], [3.56, 4.339, 5.591], [10.037, 0.184, 11.11], [3.37, 10.364, 7.419], [3.457, 5.674, 11.592], [4.518, 7.212, 8.316], [3.714, 2.834, 6.278], [9.899, 2.74, 12.523], [7.963, 4.385, 13.049], [1.796, 10.462, 13.775], [8.631, 3.531, 11.904], [1.595, 1.515, 13.306], [0.562, 0.824, 10.031], [5.181, 3.636, 11.086], [3.457, 1.497, 5.348], [0.495, 9.735, 22.715], [3.999, 1.961, 22.923], [8.688, 5.745, 17.828], [1.214, 2.227, 16.606], [8.588, 2.863, 16.631], [7.498, 0.488, 24.304], [5.704, 3.37, 21.128], [7.494, 9.734, 22.716], [6.834, 1.707, 14.582], [5.568, 8.616, 21.029], [1.529, 5.304, 16.802], [5.746, 6.895, 24.734], [9.383, 7.045, 19.309], [3.997, 0.487, 24.302], [9.572, 1.947, 18.518], [7.523, 4.203, 20.614], [3.803, 9.946, 20.728], [2.246, 8.326, 23.199], [9.247, 3.079, 23.219], [9.244, 4.453, 24.688], [2.247, 1.638, 24.739], [1.195, 0.082, 17.171], [5.746, 8.325, 23.199], [0.569, 10.115, 20.417], [7.449, 4.328, 17.477], [8.476, 1.144, 15.378], [2.447, 7.444, 19.17], [5.524, 7.244, 19.207], [4.018, 4.314, 20.51], [7.495, 5.745, 24.314], [3.996, 5.746, 24.313], [4.855, 0.894, 19.69], [9.245, 6.894, 24.734], [5.745, 9.7, 24.666], [3.215, 0.409, 17.452], [2.244, 4.453, 24.688], [5.747, 3.077, 23.22], [7.456, 7.577, 19.636], [3.944, 6.266, 20.288], [0.4, 3.599, 18.733], [0.496, 5.744, 24.312], [6.327, 7.432, 17.238], [3.994, 4.485, 22.734], [0.497, 0.488, 24.302], [9.179, 8.413, 17.69], [9.33, 3.182, 21.103], [3.375, 3.721, 16.075], [0.495, 4.486, 22.733], [5.746, 4.453, 24.688], [7.496, 4.487, 22.733], [2.28, 8.458, 20.977], [0.496, 1.963, 22.924], [9.249, 9.698, 24.667], [2.245, 6.894, 24.732], [2.21, 3.674, 21.104], [3.996, 7.209, 22.917], [0.495, 7.208, 22.916], [9.246, 8.324, 23.199], [9.042, 5.589, 20.622], [9.56, 8.552, 20.824], [2.248, 3.077, 23.219], [9.247, 1.637, 24.741], [7.496, 7.208, 22.916], [7.498, 1.963, 22.925], [2.222, 0.536, 21.003], [0.865, 6.24, 19.64], [0.368, 4.448, 20.597], [5.749, 1.638, 24.741], [2.247, 9.7, 24.668], [5.291, 7.286, 14.658], [6.562, 9.926, 18.305], [3.991, 9.734, 22.714], [9.653, 0.552, 17.05], [0.861, 1.024, 18.924], [4.433, 8.95, 14.735], [5.603, 8.765, 10.956], [3.797, 6.674, 17.827], [9.552, 8.617, 12.749], [5.021, 9.669, 16.223], [1.163, 6.772, 12.511], [7.568, 9.653, 20.39], [4.068, 8.878, 18.98], [3.201, 3.728, 18.712], [1.979, 3.686, 17.347], [6.914, 5.825, 14.13], [5.561, 1.84, 17.13], [9.206, 0.586, 20.019], [8.309, 7.129, 15.263], [6.235, 5.167, 19.209], [5.682, 9.509, 13.397], [6.15, 4.656, 15.921], [7.808, 3.022, 19.03], [3.766, 5.976, 15.863], [1.119, 10.161, 15.19], [5.002, 0.369, 17.947], [5.142, 2.824, 15.028], [7.813, 8.213, 16.57], [2.961, 8.015, 15.156]]}, "notes_on_the_results": {"known_limit": "Where our DFT code holds a lanthanide's 4f shell in the core, it uses pslibrary's PAW files with an added f projector. That projector was set by agreement with VASP, so a repeat in VASP isn't wholly independent. "}, "run_times": ["melt and quench of 2 cells with the learned potential PET-MAD, 64 runs (170 atoms): 2,822 to 5,839 s each on 4 vCPUs (AMD EPYC, Intel Xeon).", "r²SCAN relaxation in our DFT code, 128 runs (170 atoms): 163 to 1,241 s each on 16 vCPUs (AMD EPYC, Intel Xeon).", "HSE06 single point in our DFT code, 3 runs (170 atoms): 606 to 1,069 s each on 16 vCPUs (AMD EPYC, Intel Xeon)."]}